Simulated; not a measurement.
{"formula": "FeInZrS3", "space_group": "Cmcm", "property": "band gap", "method": {"name": "HSE06, without phonons or spin–orbit coupling", "program": "The DFT code, with its own PAW data", "known_error": "In our tests on 44 magnetic insulators of 3d metals, HSE06 missed the measured gap, mostly an edge of absorption, by 0.7 eV on average, and was usually too wide."}, "notes": ["HSE06 can open a false gap in a magnetic chalcogenide, pnictide or intermetallic compound of V, Cr, Fe, Co or Ni that is really a metal, or make a real gap far too wide: in one of our tests three times the measured one.", "HSE06 with spin–orbit coupling isn't set up here for magnets.", "Spin–orbit coupling, which is left out, may change this gap.", "The remaining notes are on the crystal's structure and ground state.", "Without a U, r²SCAN can turn an insulating sulfide or selenide with moments into a metal, as r²SCAN did GaV₄S₈ in our tests, though most such metals had no gap in HSE06 either.", "r²SCAN can give a metal moments that are too large, or that the real one lacks, and can choose the wrong order.", "r²SCAN puts the magnetic metals Cr, Fe and Co too low in energy beside many of their compounds, so this crystal's energy above the hull may be too high."], "caution": "The crystal's structure or ground state is in some doubt; see the notes after the results.", "structure": {"cell": {"a": 3.688, "b": 14.269, "c": 9.754}, "sites": [["Fe", "4c", 0, 0.4669, 0.25], ["In", "4c", 0, 0.7449, 0.25], ["Zr", "4a", 0, 0, 0], ["S", "4c", 0, 0.0667, 0.25], ["S", "8f", 0, 0.377, 0.0559]], "relaxed_in": "r²SCAN", "starting_structure": "a calculated one from the Open Quantum Materials Database"}, "values": {"band_gap_eV": 0.34, "gap_type": null, "least_direct_gap_eV": null, "band_gap_with_spin_orbit_eV": null}, "ground_state": {"method": "r²SCAN", "program": "dft", "energy_above_hull_meV_per_atom": 73, "band_gap_eV": 0.0, "magnetic_order": "ferromagnetic", "kind_of_order_is_decided_in_this_method": false}, "notes_on_the_results": {"notes": ["By itself the majority spin has a gap of 1.40 eV, and the minority spin one of 0.34.", "The band edges were sought over the whole zone, but the least direct gap wasn't.", "HSE06's state is the lowest that the DFT code found in a search among other orbitals, spin states and valences, in the ground state's cell and magnetic order.", "It lies 1.0 meV per atom below the state that HSE06 reaches without a search, which over the whole zone has no gap, or one under 0.05 eV.", "So the result hangs on a very small difference in energy.", "Its electrons have less symmetry than the structure, which wasn't relaxed in that state.", "A distortion would probably widen the gap.", "The search can miss a lower state, and doesn't try orders of the charges or orbitals that need a larger cell.", "The gap is from a k-mesh of 45 points, and changes by under 1% on one of 112.", "The remaining notes are on the crystal's structure and ground state.", "The magnetic order is undecided, since an order that lay near or below parallel spins in rougher runs has no final run on this structure.", "A distortion to a lower symmetry shifts atoms by up to 0.07 Å, which is averaged out in the structure that is given."]}, "run_times": {"this_property": ["HSE06 single point (24 atoms, 45 k-points, spin-polarised): 3.3 min on 16 vCPUs (Intel Xeon).", "HSE06 search for a lower state of the electrons (24 atoms, 45 k-points, spin-polarised): 55 min on 16 vCPUs (Intel Xeon).", "HSE06 single point with a search for the band edges (24 atoms, 45 k-points, spin-polarised): 92 s on 16 vCPUs (Intel Xeon).", "HSE06 single point with a search for the band edges, on a denser k-mesh (24 atoms, 112 k-points, spin-polarised): 6.7 min on 16 vCPUs (Intel Xeon).", "HSE06 single point, repeated for the band edges of the state without a search (24 atoms, 45 k-points, spin-polarised): 6.2 min on 16 vCPUs (Intel Xeon).", "HSE06 single point for the band edges of the state without a search (24 atoms, 45 k-points, spin-polarised): 2.1 min on 16 vCPUs (Intel Xeon).", "Together these used 20 vCPU-hours."]}}